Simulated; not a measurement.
{"material": "amorphous SiO₂/largely crystalline HfO₂ with an oxide layer of 75% Te and 25% Dy", "family": "dipole layers between amorphous silica and largely crystalline hafnia", "design": {"dopant": "Te", "codopant": "Dy", "share": 25}, "added_cations_1e14_per_cm2": {"Dy": 1.81, "Te": 5.44}, "method": "Learned potentials made this structure. NEP89 quenched the two films, and PET-MAD relaxed them, and then, with every mass set to 25 u, melted the middle of the stack at 5000 K, held it at 3200 K for 4.5 ps, cooled it to 1400 K in 9 ps and then to 100 K, and relaxed it. r²SCAN in our DFT code at 500 eV (PAW, Γ point, dipole correction) then relaxed it for up to 12 steps, towards 0.12 eV/Å. Atoms tagged 0 stayed where the potentials put them, and those tagged 2 moved as one body. The undoped stacks' and crystalline oxides' values were calculated beforehand in our DFT code, with the same PAW files. A threshold shift is the vacuum step of a blank, which is the same stack with a layer of HfO₂, less this stack's. The learned potential is poor for open 4f shells, so it melted Y in place of Dy, and only the DFT relaxation tells the two apart. There Dy is trivalent, with its 4f electrons held in the core, so their levels are left out of the gap.", "check_against_measurements": "This method missed its check: for six elements, differences between mean shifts were 0.32 V off, where 0.25 was allowed and predicting no change gives 0.44. That supports a large change's direction, and not its size. The other quantities are unchecked. Measured with Dy alone, in other stacks: about −0.25 V from a 1 nm cap, of which an unknown share reached the interface (Van Elshocht et al., Journal of Vacuum Science and Technology B 27, 209, 2009). No measured shift was compared for Te.", "limits": "There is no silicon channel, gate metal or fixed charge, and the layer was put at the interface by hand. The potentials have no explicit long-range electrostatics. PET-MAD's energies favour large dipoles more than r²SCAN's do, so it probably exaggerates differences between layers. The slab's free faces can set its gap. The melt's height is fixed by an assumed volume for each oxide, which the added thickness mostly repeats.", "note": "This is one small glass. Its step scatters from glass to glass by 0.6 to 1.2 V, depending on the layer, so only the mean of many is a prediction. A state's shares are as our DFT code divides it among the atoms, and another division would give other shares.", "caution": "Some of these results are doubtful; see the notes after them.", "zero_of_the_shifts": "The blank only adds HfO₂ to HfO₂, which should shift nothing, yet its vacuum step lies 0.26 ± 0.05 V from that of the stack with no layer, for an unknown cause. So the zero of these shifts is unsure by about that much, and those from the blank were mostly more negative than the measured ones.", "threshold_shift_of_all_cells_V": {"mean": -0.775, "standard_error": 0.076, "cells": 127, "mean_from_the_stack_with_no_layer": -0.503}, "r2SCAN": {"vacuum_step_hafnia_less_silica_eV": -0.014, "slab_gap_eV": 2.687, "highest_filled_state_shares": {"Si": 0.02, "O": 0.73, "Hf": 0.04, "Te": 0.21, "Dy": 0.0}, "lowest_empty_state_shares": {"Si": 0.01, "O": 0.41, "Hf": 0.0, "Te": 0.56, "Dy": 0.01}, "threshold_shift_V": -2.078, "largest_force_left_eV_per_angstrom": 0.102, "dopants": {"Dy": {"effective_coordination_number": 4.65, "oxygen_bond_angstrom": 2.202, "share_of_its_oxygens_on_Si": 0.6, "share_of_its_oxygens_on_Hf": 0.1}, "Te": {"effective_coordination_number": 3.04, "oxygen_bond_angstrom": 1.896, "share_of_its_oxygens_on_Si": 0.28, "share_of_its_oxygens_on_Hf": 0.5}}, "Si_O_Si_bridges": 42, "oxygens_on_one_Si": 12, "O_O_bonds": 0}, "structure_from_the_learned_potentials": {"cell_angstrom": [10.5, 10.5, 30.0], "elements": "Si O Si Si Si O O O O Si O O Si O O O O O Si O O Si O O Si Si O Si O Si O O O O Si O O Si O Si O O O Si Si O Si Si Si O Si O O O Si O O O O O O O O Si O O O O O Si O O O Hf Hf Hf Hf Hf Hf O Hf O Hf O O O O O Hf Hf O O O O Hf O O O Hf O O O O O Hf O O O O Hf Hf Hf Hf O O O O O O O O Hf O Hf O O O Hf O O O O Hf O O O O Hf O Hf O O Hf O O O Te Te O Dy O O O Te O Te O O O Te O O O Dy O Te O", "tags": "11110110001110111110001100100110001001000111100100111100011001000011011112122121111121212221122221111212121121221211221111211221112211222222122211111111111111111111111", "positions_angstrom": [[9.817, 7.85, 12.057], [5.544, 1.59, 13.163], [8.126, 7.506, 14.756], [2.328, 7.327, 9.484], [8.864, 7.868, 6.42], [0.103, 2.096, 12.032], [1.515, 6.122, 10.169], [5.533, 2.681, 6.758], [7.373, 4.471, 6.118], [2.384, 2.802, 8.973], [7.858, 2.585, 12.605], [9.121, 3.866, 10.396], [5.234, 7.136, 15.333], [10.433, 10.126, 8.648], [4.776, 10.042, 10.46], [8.711, 0.835, 9.96], [9.513, 7.207, 10.562], [3.187, 1.63, 9.768], [8.255, 7.48, 9.527], [9.747, 3.645, 5.469], [7.304, 3.575, 8.562], [9.928, 2.061, 5.849], [6.546, 7.504, 14.457], [9.712, 9.457, 11.699], [4.35, 5.27, 8.877], [6.373, 3.944, 7.268], [2.624, 8.548, 10.47], [0.784, 9.171, 7.636], [3.167, 4.187, 8.758], [1.494, 5.922, 11.766], [0.56, 4.637, 12.021], [6.188, 0.344, 5.739], [8.029, 0.079, 7.584], [1.421, 7.861, 8.322], [0.076, 3.403, 11.083], [2.064, 2.247, 7.51], [4.922, 0.519, 8.091], [4.605, 5.96, 11.862], [10.311, 8.581, 6.499], [8.949, 4.845, 6.25], [3.718, 6.763, 8.957], [4.801, 7.569, 11.608], [8.809, 7.456, 13.251], [8.494, 4.583, 9.08], [4.707, 0.953, 9.659], [1.906, 10.106, 6.953], [2.13, 1.106, 6.376], [8.343, 10.086, 10.985], [5.07, 1.144, 6.591], [5.334, 5.141, 7.609], [7.217, 1.264, 13.24], [7.373, 0.034, 12.17], [5.691, 2.048, 10.236], [7.673, 5.92, 9.569], [7.746, 10.481, 5.978], [3.649, 1.097, 5.793], [9.071, 6.394, 5.745], [4.98, 5.156, 10.377], [8.56, 6.342, 15.808], [9.815, 1.931, 7.478], [0.899, 1.515, 5.378], [7.719, 0.982, 14.712], [9.45, 4.824, 7.807], [9.256, 0.728, 8.417], [8.181, 7.773, 7.905], [7.981, 8.925, 5.539], [2.845, 2.048, 12.936], [5.597, 5.092, 12.734], [8.751, 1.072, 5.261], [3.965, 8.951, 11.321], [7.628, 8.838, 10.172], [1.034, 3.118, 9.807], [1.364, 8.979, 20.062], [7.051, 9.177, 24.31], [6.785, 4.635, 17.011], [8.801, 6.592, 23.211], [5.299, 1.341, 23.208], [3.553, 5.393, 20.634], [5.299, 6.59, 23.212], [10.365, 8.396, 17.646], [6.898, 5.261, 20.441], [10.437, 4.012, 15.8], [8.816, 2.301, 18.969], [5.565, 3.174, 17.518], [1.798, 10.472, 24.679], [3.774, 0.178, 15.077], [0.054, 5.184, 22.731], [1.793, 6.453, 21.09], [0.05, 9.179, 24.31], [1.799, 6.591, 23.215], [0.047, 10.433, 22.726], [1.818, 1.007, 21.099], [10.316, 3.376, 19.839], [3.548, 10.428, 22.724], [0.05, 3.927, 24.312], [7.051, 2.454, 22.92], [1.798, 2.777, 24.736], [5.28, 6.377, 21.13], [9.983, 5.501, 16.953], [3.557, 8.856, 18.937], [8.789, 5.932, 21.0], [8.801, 8.028, 24.738], [3.02, 5.72, 12.233], [5.299, 10.469, 24.681], [7.146, 10.219, 20.632], [0.051, 7.71, 22.92], [7.298, 3.325, 19.932], [3.876, 7.279, 14.529], [8.798, 10.47, 24.685], [3.743, 10.263, 20.596], [8.801, 1.342, 23.21], [3.55, 9.177, 24.309], [10.387, 10.226, 20.614], [1.8, 8.031, 24.739], [5.268, 1.185, 21.106], [0.31, 6.157, 18.84], [7.052, 10.427, 22.725], [3.549, 7.703, 22.923], [5.431, 9.239, 20.596], [8.799, 1.163, 21.053], [9.011, 1.78, 17.014], [5.509, 2.333, 19.336], [0.05, 2.461, 22.917], [1.663, 2.329, 19.524], [1.535, 6.132, 16.604], [7.051, 7.704, 22.921], [8.797, 5.219, 24.682], [1.612, 7.772, 18.534], [7.631, 3.683, 15.398], [0.094, 0.998, 19.044], [5.3, 2.777, 24.734], [3.546, 5.176, 22.729], [0.167, 5.202, 20.598], [5.209, 8.218, 16.623], [7.048, 5.178, 22.726], [3.549, 2.454, 22.921], [5.298, 5.218, 24.684], [3.549, 3.926, 24.312], [8.802, 2.778, 24.738], [1.797, 1.343, 23.207], [8.765, 9.121, 20.379], [5.3, 8.028, 24.735], [7.05, 3.925, 24.31], [1.8, 5.22, 24.691], [2.082, 3.455, 17.819], [6.69, 5.838, 18.619], [10.045, 9.516, 16.148], [1.56, 0.732, 12.183], [5.432, 5.692, 16.001], [6.528, 3.62, 11.378], [7.057, 0.932, 19.0], [2.454, 8.962, 16.723], [3.312, 9.661, 12.601], [2.943, 4.942, 17.055], [8.73, 4.276, 17.888], [9.127, 2.553, 15.277], [3.157, 6.059, 18.633], [8.329, 8.918, 15.6], [4.888, 4.0, 20.209], [4.158, 9.631, 17.293], [2.087, 3.94, 20.615], [3.588, 1.264, 19.144], [1.028, 0.114, 13.813], [2.368, 8.766, 14.404], [0.328, 8.273, 15.006], [4.114, 1.866, 14.377], [0.823, 7.275, 12.446]]}, "structure_after_r2SCAN": {"cell_angstrom": [10.5, 10.5, 30.0], "elements": "Si O Si Si Si O O O O Si O O Si O O O O O Si O O Si O O Si Si O Si O Si O O O O Si O O Si O Si O O O Si Si O Si Si Si O Si O O O Si O O O O O O O O Si O O O O O Si O O O Hf Hf Hf Hf Hf Hf O Hf O Hf O O O O O Hf Hf O O O O Hf O O O Hf O O O O O Hf O O O O Hf Hf Hf Hf O O O O O O O O Hf O Hf O O O Hf O O O O Hf O O O O Hf O Hf O O Hf O O O Te Te O Dy O O O Te O Te O O O Te O O O Dy O Te O", "tags": "11110110001110111110001100100110001001000111100100111100011001000011011112122121111121212221122221111212121121221211221111211221112211222222122211111111111111111111111", "positions_angstrom": [[9.84, 7.861, 12.046], [5.511, 1.575, 13.114], [8.182, 7.52, 14.752], [2.339, 7.344, 9.488], [8.864, 7.868, 6.42], [0.129, 2.106, 12.029], [1.531, 6.132, 10.165], [5.533, 2.681, 6.758], [7.373, 4.471, 6.118], [2.384, 2.802, 8.973], [7.849, 2.57, 12.608], [9.135, 3.876, 10.394], [5.291, 7.19, 15.359], [10.433, 10.126, 8.648], [4.793, 10.06, 10.46], [8.715, 0.838, 9.957], [9.519, 7.215, 10.548], [3.191, 1.636, 9.765], [8.255, 7.487, 9.531], [9.747, 3.645, 5.469], [7.304, 3.575, 8.562], [9.928, 2.061, 5.849], [6.599, 7.574, 14.481], [9.72, 9.465, 11.693], [4.35, 5.27, 8.877], [6.373, 3.944, 7.268], [2.647, 8.567, 10.467], [0.784, 9.171, 7.636], [3.167, 4.187, 8.758], [1.514, 5.937, 11.765], [0.581, 4.648, 12.011], [6.188, 0.344, 5.739], [8.029, 0.079, 7.584], [1.421, 7.861, 8.322], [0.091, 3.411, 11.086], [2.064, 2.247, 7.51], [4.922, 0.519, 8.091], [4.628, 5.976, 11.859], [10.311, 8.581, 6.499], [8.949, 4.845, 6.25], [3.718, 6.763, 8.957], [4.822, 7.583, 11.594], [8.838, 7.441, 13.234], [8.493, 4.586, 9.083], [4.714, 0.967, 9.66], [1.906, 10.106, 6.953], [2.13, 1.106, 6.376], [8.347, 10.094, 10.996], [5.07, 1.144, 6.591], [5.334, 5.141, 7.609], [7.189, 1.26, 13.255], [7.375, 0.031, 12.177], [5.697, 2.078, 10.202], [7.673, 5.925, 9.564], [7.746, 10.481, 5.978], [3.649, 1.097, 5.793], [9.071, 6.394, 5.745], [4.989, 5.166, 10.368], [8.619, 6.35, 15.787], [9.815, 1.931, 7.478], [0.899, 1.515, 5.378], [7.607, 1.001, 14.749], [9.45, 4.824, 7.807], [9.256, 0.728, 8.417], [8.181, 7.773, 7.905], [7.981, 8.925, 5.539], [2.848, 2.105, 13.011], [5.625, 5.103, 12.719], [8.751, 1.072, 5.261], [3.985, 8.969, 11.33], [7.634, 8.846, 10.17], [1.034, 3.123, 9.798], [1.271, 9.018, 20.05], [7.121, 9.294, 24.367], [6.845, 4.718, 17.074], [8.871, 6.709, 23.268], [5.368, 1.458, 23.265], [3.626, 5.488, 20.697], [5.369, 6.707, 23.269], [10.411, 8.252, 17.581], [6.962, 5.382, 20.494], [10.438, 4.009, 15.795], [8.884, 2.395, 18.997], [5.545, 3.334, 17.593], [1.868, 10.588, 24.736], [3.824, 0.259, 15.113], [0.124, 5.301, 22.789], [1.862, 6.57, 21.09], [0.12, 9.296, 24.368], [1.869, 6.708, 23.272], [0.116, 10.55, 22.784], [1.882, 1.076, 21.142], [10.376, 3.458, 19.907], [3.618, 10.545, 22.781], [0.12, 4.044, 24.37], [7.121, 2.571, 22.978], [1.867, 2.894, 24.793], [5.34, 6.501, 21.178], [10.069, 5.531, 16.947], [3.565, 8.913, 19.055], [8.863, 6.032, 21.046], [8.871, 8.145, 24.795], [3.043, 5.732, 12.223], [5.369, 10.586, 24.738], [7.219, 10.355, 20.682], [0.121, 7.826, 22.977], [7.374, 3.452, 19.954], [3.955, 7.32, 14.516], [8.868, 10.587, 24.742], [3.84, 10.412, 20.677], [8.871, 1.458, 23.267], [3.62, 9.294, 24.366], [10.438, 10.354, 20.68], [1.869, 8.148, 24.796], [5.345, 1.311, 21.163], [0.386, 6.129, 18.86], [7.122, 10.544, 22.782], [3.619, 7.82, 22.98], [5.509, 9.377, 20.59], [8.862, 1.29, 21.102], [9.045, 1.806, 17.043], [5.582, 2.459, 19.394], [0.119, 2.578, 22.975], [1.721, 2.425, 19.586], [1.622, 6.078, 16.589], [7.12, 7.821, 22.978], [8.866, 5.336, 24.739], [1.636, 7.756, 18.642], [7.633, 3.685, 15.468], [0.161, 1.102, 19.087], [5.37, 2.894, 24.792], [3.616, 5.293, 22.786], [0.229, 5.271, 20.665], [5.218, 8.237, 16.674], [7.117, 5.295, 22.784], [3.619, 2.571, 22.978], [5.368, 5.335, 24.742], [3.618, 4.043, 24.369], [8.871, 2.895, 24.795], [1.867, 1.46, 23.264], [8.817, 9.255, 20.423], [5.37, 8.145, 24.792], [7.12, 4.042, 24.367], [1.869, 5.337, 24.748], [2.121, 3.523, 17.868], [6.781, 5.947, 18.659], [10.166, 9.46, 16.159], [1.606, 0.78, 12.231], [5.51, 5.749, 16.016], [6.556, 3.626, 11.38], [7.118, 1.068, 19.046], [2.521, 9.005, 16.8], [3.352, 9.689, 12.613], [3.041, 4.956, 17.099], [8.804, 4.332, 17.898], [9.116, 2.568, 15.321], [3.23, 6.093, 18.657], [8.462, 8.934, 15.553], [4.982, 4.112, 20.301], [4.211, 9.63, 17.427], [2.155, 4.028, 20.682], [3.666, 1.369, 19.201], [1.053, 0.15, 13.832], [2.5, 8.863, 14.496], [0.463, 8.286, 14.973], [4.171, 1.919, 14.399], [0.84, 7.29, 12.41]]}, "notes_on_the_results": {"known_limit": "Where our DFT code holds a lanthanide's 4f shell in the core, it uses pslibrary's PAW files with an added f projector. That projector was set by agreement with VASP, so a repeat in VASP isn't wholly independent. "}, "run_times": ["melt and quench of 2 cells with the learned potential PET-MAD, 64 runs (167 atoms): 2,079 to 9,464 s each on 4 vCPUs (AMD EPYC, Intel Xeon).", "r²SCAN relaxation in our DFT code, 127 runs (167 atoms): 166 to 764 s each on 16 vCPUs (AMD EPYC, Intel Xeon).", "HSE06 single point in our DFT code, 4 runs (167 atoms): 463 to 773 s each on 16 vCPUs (AMD EPYC)."]}